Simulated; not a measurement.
{"formula": "HoIrGe", "space_group": "Pnma", "property": "electric field gradients and quadrupole couplings", "method": {"name": "r²SCAN", "program": "our DFT code", "known_error": "These runs use's own PAW data, which differ from the ground state's."}, "notes": ["The gradients are for atoms at rest. Vzz is the tensor's principal value of largest size. A coupling is the size of eQVzz/h, for the isotope's tabulated quadrupole moment Q (Stone, IAEA, INDC(NDS)-0833, 2021).", "Spin–orbit coupling is left out, which can move the gradients at and beside Ir. In our tests it moved some heavy elements' by next to nothing, and Bi's in Bi₂Se₃ by over half.", "In our tests on five metals of lanthanides with 4f in the core, each relaxed in both codes, our DFT code's and VASP's gradients at atoms other than the lanthanide and Pt differed by up to a quarter, and small ones and their asymmetries by more.", "Any hyperfine field from the 4f moments of Ho is left out.", "The remaining notes are on the crystal's structure and ground state.", "Ho is calculated as trivalent, with its 4f electrons held in the core, so their moment and levels are left out. Its PAW file is pslibrary's, regenerated with an added f projector that was set by agreement with VASP.", "The ground state's values with spin–orbit coupling are our DFT code's without it, plus the changes that VASP finds in r²SCAN, since our DFT code can't add it with our PAW files that hold 4f electrons in the core."], "caution": "Some of these results are doubtful; see the notes after them.", "structure": {"cell": {"a": 6.823, "b": 4.273, "c": 7.558}, "sites": [["Ho", "4c", 0.0048, 0.25, 0.1922], ["Ir", "4c", 0.1601, 0.25, 0.5647], ["Ge", "4c", 0.2918, 0.25, 0.8892]], "relaxed_in": "r²SCAN", "starting_structure": "a calculated one from the Materials Project"}, "values": {"sites": {"Ho": {"Vzz_1e21_V_per_m2": null}, "Ir": {"Vzz_1e21_V_per_m2": 14.0, "asymmetry": 0.92, "Vzz_axis": "at 19° to its shortest bond (to Ge)", "isotope": "191Ir", "quadrupole_coupling_size_MHz": 275, "highest_NQR_line_MHz": 156}, "Ge": {"Vzz_1e21_V_per_m2": 4.47, "asymmetry": 0.49, "isotope": "73Ge", "quadrupole_coupling_size_MHz": 21.2, "highest_NQR_line_MHz": 3.46}}}, "ground_state": {"method": "r²SCAN", "program": "our DFT code", "energy_above_hull_meV_per_atom": 0, "magnetic_order_without_4f_moments": "none"}, "notes_on_the_results": {"notes": ["In 10²¹ V/m², Vzz comes out as −8.0 (asymmetry 0.55) at Ho. That isn't given as a value, since the 4f electrons are frozen as a round shell, which leaves out their own gradient.", "By Löwdin's projections in our DFT code, Ir's d orbitals hold 8.06 electrons, and dxy + dx²−y² − (dxz + dyz)/2 − dz² is +0.08, with z along the axis of Vzz. These counts move charge from anions to cations, so they compare only between sites with like neighbours, and to about 0.03 electron. A positive imbalance makes Vzz more positive, but uneven p orbitals, which aren't counted, often outweigh it.", "The gradient at Ir is less sure than the known error says.", "At Ge, a coarser mesh of k-points may change the gradient by up to a quarter, or by 0.04 × 10²¹ V/m² where it is small.", "Where the asymmetry is near 1, Vzz's sign and axis say little."]}, "run_times": {"this_property": ["Our DFT code, r²SCAN single point with electric field gradients (12 atoms, 840 k-points): 1.8 min on 4 vCPUs (Intel Xeon).", "Our DFT code, r²SCAN single point with electric field gradients on a coarser k-mesh as a check (12 atoms, 400 k-points): 36 s on 4 vCPUs (Intel Xeon).", "Our DFT code, r²SCAN single point (12 atoms, 400 k-points): 60 s on 4 vCPUs (AMD EPYC).", "Together these used 13 vCPU-minutes."]}}